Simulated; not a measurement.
{"formula": "Rb3Eu(PO4)2", "space_group": "P-3m1", "property": "orbital make-up of the electronic states", "method": {"name": "r²SCAN, with Löwdin's projections of the states", "program": "our DFT code", "known_error": "In our tests on 61 crystals, our DFT code and VASP agreed within 0.05 eV on a centre and 1 point on a share nine times in ten, but another choice of orbitals often changes a share by 10 to 60% of itself, and typically moves a centre by 0.1 eV, or by 0.3 for an early metal's d and 0.7 for a metal's p."}, "notes": ["Our DFT code projects the states on free atoms' orbitals, made orthogonal by Löwdin's method, and our own script averages over energy, so counts and shares are approximate.", "A shell's centre is the mean energy of the middle 80% of its filled states, over all its element's atoms, and its marks are the means around their 10% and 90% points. Its count includes its share of the bonds, so a formally empty shell has one too.", "What a shell has below the lowest energy that is counted, as in the 2s bands of N, O and F, is left out, so its count can be short.", "Energies are from the valence-band top, and states are counted down to −12 eV, or −17 for Rb 4p. A shell may have gaps between its marks, so its centre is a mean and needn't be a level. Weight in a distant band can pull a mark far out, and the centre too.", "The shares of the highest filled and the lowest empty state are means over any states that are degenerate with them. Those within 0.3 eV can differ, since a flatter band nearby can outweigh that state.", "The rest of the states lies in shells that aren't named, such as most elements' outer s, or in no orbital, as between the atoms. Most metals' empty p shells aren't projected on, so their neighbours' counts and shares take in part of that weight.", "The d shell of Eu is wide enough to take in part of the neighbours' states, so its weight in the filled states can be too high.", "These states are calculated without spin–orbit coupling, which would split Eu 4f and Rb 4p.", "The remaining notes are on the crystal's structure and ground state.", "r²SCAN puts Eu's filled 4f levels too high, which narrows the gap of a compound of divalent Eu or closes it, and its volume can be 5% too small. It also binds trivalent Eu too weakly, by about 0.6 eV for each Eu atom beyond its usual error, in our test against measurement.", "Beside the open 4f shell of trivalent Ce, Eu or Yb, the gap in r²SCAN usually opens at the 4f levels, and was 4 to 8 times too narrow in our tests on five oxides.", "r²SCAN can choose the wrong magnetic order, or give one to a crystal that really has none."], "caution": "The crystal's structure or ground state is in some doubt; see the notes after the results.", "structure": {"cell": {"a": 5.796, "c": 8.001}, "sites": [["Rb", "1a", 0, 0, 0], ["Rb", "2d", "1/3", "2/3", 0.2614], ["Eu", "1b", 0, 0, 0.5], ["P", "2d", "1/3", "2/3", 0.7333], ["O", "2d", "1/3", "2/3", 0.9222], ["O", "6i", 0.188, 0.812, 0.6656]], "relaxed_in": "r²SCAN", "starting_structure": "a guess, made by putting other elements into another crystal's structure, and relaxing or resizing it with learned potentials"}, "values": {"filled_shells": {"Rb 4p": {"electrons_per_atom": 6.0, "centre_eV": -9.2, "lower_mark_eV": -9.6, "upper_mark_eV": -8.8}, "Eu 5d": {"electrons_per_atom": 1.3, "centre_eV": -3.84, "lower_mark_eV": -7.9, "upper_mark_eV": -1.1}, "Eu 4f": {"electrons_per_atom": 6.2, "centre_eV": -0.86, "lower_mark_eV": -1.8, "upper_mark_eV": -0.2}, "P 3p": {"electrons_per_atom": 1.1, "centre_eV": -4.78, "lower_mark_eV": -5.9, "upper_mark_eV": -2.9}, "O 2p": {"electrons_per_atom": 5.0, "centre_eV": -2.5, "lower_mark_eV": -5.7, "upper_mark_eV": -0.4}}, "shares_within_0.3_eV_of_the_valence_band_top_percent": {"O 2p": 72, "Eu 4f": 26, "the rest": 1}, "shares_within_0.3_eV_of_the_conduction_band_bottom_percent": {"Eu 4f": 83, "O 2p": 16, "the rest": 2}, "shares_of_the_highest_filled_state_percent": {"O 2p": 64, "Eu 4f": 34, "the rest": 2}, "shares_of_the_lowest_empty_state_percent": {"Eu 4f": 92, "O 2p": 5, "the rest": 2}, "other_spins_edge_below_the_valence_band_top_eV": 0.2, "other_spins_edge_above_the_conduction_band_bottom_eV": 3.96, "top_and_bottom_have_opposite_spins": false}, "ground_state": {"method": "r²SCAN", "program": "our DFT code", "energy_above_hull_meV_per_atom": 0, "magnetic_order": "ferromagnetic", "kind_of_order_is_decided_in_this_method": false}, "notes_on_the_results": {"notes": ["The highest energy at which Rb 4p holds most of the states is −8.91 eV, and the next band begins 1.15 eV above that.", "The remaining notes are on the crystal's structure and ground state.", "Its Eu has a moment of about 6 μB, which marks it as trivalent, or nearly so. The real trivalent ion has no moment in its ground state, since its orbital moment, which is left out here, cancels its spin. r²SCAN also puts its one empty majority-spin 4f level at or just above the Fermi level, which closes any real gap or makes it far too narrow.", "The magnetic order is undecided, since the lowest states are too close to rank with confidence."]}, "run_times": {"this_property": ["Our DFT code, r²SCAN single point with density of states (14 atoms, 144 k-points, 847-point k-mesh for the density of states, spin-polarised): 21 s on 16 vCPUs (AMD EPYC)."]}}